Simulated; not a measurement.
{"formula": "LaTa4Ge2", "space_group": "Cmmm", "property": "electric field gradients and quadrupole couplings", "method": {"name": "r²SCAN", "program": "dft", "known_error": "In our tests on 74 crystals, 83 quadrupole couplings of various elements lay typically 10% from the measured ones, and within 25% four times in five, though small ones can be far off."}, "notes": ["The gradients are for atoms at rest. Vzz is the tensor's principal value of largest size. A coupling is the size of eQVzz/h, for the isotope's tabulated quadrupole moment Q (Stone, IAEA, INDC(NDS)-0833, 2021). A site's number counts its element's sites in the structure's order.", "Spin–orbit coupling is left out, which can move the gradients at and beside Ta. In our tests it moved some heavy elements' by next to nothing, and Bi's in Bi₂Se₃ by over half."], "caution": "Some of these results are doubtful; see the notes after them.", "structure": {"cell": {"a": 4.389, "b": 16.936, "c": 3.751}, "sites": [["La", "2a", 0, 0, 0], ["Ta", "4i", 0, 0.3133, 0], ["Ta", "4j", 0, 0.1799, 0.5], ["Ge", "4j", 0, 0.4231, 0.5]], "relaxed_in": "r²SCAN", "starting_structure": "a calculated one from the Alexandria database"}, "values": {"sites": {"La": {"Vzz_1e21_V_per_m2": -6.7, "asymmetry": 0.39, "Vzz_axis": "along b", "isotope": "139La", "quadrupole_coupling_size_MHz": 33.4, "highest_NQR_line_MHz": 7.05}, "Ta1": {"Vzz_1e21_V_per_m2": 7.23, "asymmetry": 0.87, "isotope": "181Ta", "quadrupole_coupling_size_MHz": 554, "highest_NQR_line_MHz": 109}, "Ta2": {"Vzz_1e21_V_per_m2": 11.0, "asymmetry": 0.83, "isotope": "181Ta", "quadrupole_coupling_size_MHz": 840, "highest_NQR_line_MHz": 167}, "Ge": {"Vzz_1e21_V_per_m2": 8.66, "asymmetry": 0.17, "isotope": "73Ge", "quadrupole_coupling_size_MHz": 41.1, "highest_NQR_line_MHz": 6.83}}}, "ground_state": {"method": "r²SCAN", "program": "dft", "energy_above_hull_meV_per_atom": 109, "magnetic_order": "none"}, "notes_on_the_results": {"notes": ["At Ta1, Ta2 and Ge, a coarser mesh of k-points may change the gradient by up to a quarter, or by 0.04 × 10²¹ V/m² where it is small.", "Where the asymmetry is near 1, Vzz's sign and axis say little."]}, "run_times": {"this_property": ["r²SCAN single point with electric field gradients, 2 runs (7 atoms): 13 s (1,404 k-points) and 20 s (2,880 k-points) on 16 vCPUs (AMD EPYC)."]}}